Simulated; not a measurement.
{"material": "amorphous SiO₂/largely crystalline HfO₂ with an oxide layer of 50% In and 50% Sn", "family": "dipole layers between amorphous silica and largely crystalline hafnia", "design": {"dopant": "Sn", "codopant": "In", "share": 50}, "added_cations_1e14_per_cm2": {"In": 3.63, "Sn": 3.63}, "method": "Learned potentials made this structure. NEP89 quenched the two films, and PET-MAD relaxed them, and then, with every mass set to 25 u, melted the middle of the stack at 5000 K, held it at 3200 K for 4.5 ps, cooled it to 1400 K in 9 ps and then to 100 K, and relaxed it. r²SCAN at 500 eV (PAW, Γ point, dipole correction) then relaxed it for up to 12 steps, towards 0.12 eV/Å. Atoms tagged 0 stayed where the potentials put them, and those tagged 2 moved as one body. The undoped stacks' and crystalline oxides' values were calculated beforehand in the DFT code, with the same PAW files. A threshold shift is the vacuum step of a blank, which is the same stack with a layer of HfO₂, less this stack's.", "check_against_measurements": "This method missed its check: for six elements, differences between mean shifts were 0.32 V off, where 0.25 was allowed and predicting no change gives 0.44. That supports a large change's direction, and not its size. The other quantities are unchecked. No measured shift was compared for In. No measured shift was compared for Sn.", "limits": "There is no silicon channel, gate metal or fixed charge, and the layer was put at the interface by hand. The potentials have no explicit long-range electrostatics. PET-MAD's energies favour large dipoles more than r²SCAN's do, so it probably exaggerates differences between layers. The slab's free faces can set its gap. The melt's height is fixed by an assumed volume for each oxide, which the added thickness mostly repeats.", "note": "This is one small glass. Its step scatters from glass to glass by 0.6 to 1.2 V, depending on the layer, so only the mean of many is a prediction. A state's shares are as the DFT code divides it among the atoms, and another division would give other shares.", "zero_of_the_shifts": "The blank only adds HfO₂ to HfO₂, which should shift nothing, yet its vacuum step lies 0.26 ± 0.05 V from that of the stack with no layer, for an unknown cause. So the zero of these shifts is unsure by about that much, and those from the blank were mostly more negative than the measured ones. This layer's mean shift is negative from the blank and positive from the stack with no layer, so the calculation doesn't show which way it moves a threshold.", "threshold_shift_of_all_cells_V": {"mean": -0.106, "standard_error": 0.069, "cells": 125, "mean_from_the_stack_with_no_layer": 0.149}, "r2SCAN": {"vacuum_step_hafnia_less_silica_eV": 0.301, "slab_gap_eV": 2.476, "highest_filled_state_shares": {"Si": 0.0, "O": 0.94, "Hf": 0.06, "In": 0.01, "Sn": 0.0}, "lowest_empty_state_shares": {"Si": 0.18, "O": 0.55, "Hf": 0.01, "In": 0.02, "Sn": 0.23}, "threshold_shift_V": -2.322, "largest_force_left_eV_per_angstrom": 0.088, "dopants": {"In": {"effective_coordination_number": 5.31, "oxygen_bond_angstrom": 2.154, "share_of_its_oxygens_on_Si": 0.33, "share_of_its_oxygens_on_Hf": 0.76}, "Sn": {"effective_coordination_number": 4.95, "oxygen_bond_angstrom": 2.039, "share_of_its_oxygens_on_Si": 0.39, "share_of_its_oxygens_on_Hf": 0.56}}, "Si_O_Si_bridges": 39, "oxygens_on_one_Si": 17, "O_O_bonds": 0}, "structure_from_the_learned_potentials": {"cell_angstrom": [10.5, 10.5, 29.0], "elements": "Si O O Si O O Si O O O O O O O O O O O Si Si O Si O O O O Si Si O O Si O O Si Si O Si O Si Si O O O O Si Si O O O O O O O Si Si O O O Si Si Si O O Si O O O Si O O O Si O Hf Hf O Hf O O O Hf O O Hf O O O O O O Hf Hf Hf O O O O Hf O Hf Hf O O Hf Hf O O Hf O Hf Hf O Hf O Hf O Hf O O O O O Hf O O Hf O O O Hf O O O O O O O O O O O Hf O Hf In O In O O O O O O Sn O O In O Sn Sn In O O O O Sn", "tags": "1101100101110010011011110110010001000101000001111001001000110110100010101112221221122122211212112222111212211222211211112211221211212112212211121111111111111111111111", "positions_angstrom": [[5.006, 7.256, 10.639], [3.734, 6.626, 9.814], [6.627, 9.704, 5.356], [9.196, 0.807, 10.713], [8.018, 5.519, 18.655], [6.718, 4.893, 7.549], [4.509, 2.993, 8.263], [5.875, 2.972, 9.106], [7.6, 8.615, 7.647], [9.151, 0.036, 12.175], [6.237, 6.274, 11.144], [6.526, 9.902, 12.457], [5.556, 5.339, 5.212], [1.045, 4.351, 5.873], [3.715, 10.176, 9.94], [8.348, 3.036, 8.213], [1.243, 9.675, 5.486], [7.724, 4.419, 10.19], [1.789, 4.423, 13.702], [0.204, 8.68, 6.263], [4.66, 8.042, 12.016], [8.084, 9.298, 12.132], [4.686, 1.826, 11.176], [8.063, 8.87, 10.514], [4.457, 6.346, 7.332], [7.66, 1.118, 10.454], [5.333, 8.905, 13.218], [7.862, 9.688, 6.432], [9.864, 2.401, 6.176], [0.596, 4.406, 10.59], [4.021, 10.445, 8.372], [7.293, 3.114, 5.764], [2.915, 6.08, 5.239], [0.932, 3.003, 9.871], [3.371, 5.82, 8.394], [4.822, 3.277, 6.683], [7.117, 3.914, 8.793], [10.171, 10.328, 9.801], [1.555, 5.878, 6.129], [7.769, 5.968, 10.674], [3.652, 4.265, 8.812], [3.831, 10.454, 5.252], [1.917, 5.953, 7.71], [3.85, 1.557, 8.462], [6.113, 4.17, 6.211], [3.303, 1.029, 10.896], [5.741, 8.222, 9.533], [1.9, 4.855, 15.251], [8.374, 8.159, 13.171], [1.891, 1.73, 6.105], [5.171, 9.845, 7.39], [2.167, 2.065, 10.301], [8.015, 0.734, 6.921], [0.844, 2.901, 6.609], [6.454, 4.895, 16.538], [9.223, 9.119, 5.754], [2.683, 10.059, 7.537], [0.941, 3.118, 8.223], [0.175, 8.881, 9.446], [7.315, 8.216, 9.189], [2.395, 0.167, 6.05], [4.29, 9.753, 14.068], [6.142, 8.227, 14.478], [8.362, 2.306, 6.742], [0.561, 7.661, 10.309], [4.749, 7.971, 5.333], [0.517, 7.113, 5.871], [4.431, 6.442, 5.718], [8.012, 6.755, 9.275], [0.293, 8.938, 7.87], [10.092, 2.175, 10.597], [5.069, 9.499, 5.791], [5.197, 3.942, 20.089], [9.05, 3.816, 18.286], [0.906, 9.081, 19.683], [3.659, 9.139, 21.968], [4.777, 7.39, 22.257], [6.142, 0.387, 23.73], [2.558, 4.238, 20.081], [3.658, 5.644, 21.969], [4.774, 0.389, 22.254], [9.85, 1.84, 17.945], [4.158, 0.973, 16.012], [7.44, 9.133, 23.358], [3.659, 2.141, 21.967], [10.482, 5.669, 17.909], [8.91, 5.636, 21.969], [6.186, 2.133, 21.771], [8.584, 0.383, 23.78], [7.858, 3.131, 19.62], [1.318, 5.771, 19.643], [2.192, 9.137, 23.362], [3.711, 4.007, 18.527], [3.335, 3.891, 23.781], [4.823, 9.401, 17.892], [10.204, 7.289, 20.164], [8.584, 3.882, 23.779], [4.774, 3.892, 22.255], [8.589, 7.385, 23.786], [7.437, 2.132, 23.356], [6.319, 1.984, 19.658], [7.268, 6.092, 15.846], [5.52, 5.317, 17.862], [2.189, 2.139, 23.357], [6.395, 1.633, 12.132], [0.893, 3.89, 23.731], [8.911, 9.133, 21.968], [5.977, 9.14, 19.559], [2.345, 5.568, 12.635], [10.028, 7.385, 22.26], [10.024, 3.884, 22.256], [0.94, 9.128, 21.778], [7.439, 5.634, 23.358], [4.969, 0.412, 20.152], [8.164, 7.776, 15.209], [3.341, 7.392, 23.788], [0.863, 1.939, 19.52], [9.377, 9.687, 15.468], [7.501, 3.602, 16.797], [0.756, 8.115, 13.089], [6.188, 9.131, 21.774], [6.147, 7.385, 23.731], [3.094, 1.076, 14.072], [10.423, 3.811, 19.889], [6.143, 3.888, 23.729], [2.189, 5.64, 23.361], [4.979, 7.361, 20.124], [0.936, 2.133, 21.773], [0.154, 4.662, 13.322], [8.716, 0.02, 17.307], [6.187, 5.635, 21.773], [7.364, 7.715, 19.63], [0.937, 5.633, 21.775], [7.326, 0.249, 18.931], [2.072, 0.155, 19.232], [3.335, 0.391, 23.78], [8.908, 2.132, 21.965], [2.56, 5.503, 17.865], [0.898, 7.384, 23.736], [0.893, 0.389, 23.73], [2.141, 7.563, 19.525], [6.307, 5.874, 19.69], [7.028, 0.655, 16.138], [10.025, 0.384, 22.256], [8.981, 7.339, 18.383], [5.42, 1.756, 13.887], [9.394, 3.79, 11.945], [10.027, 9.158, 18.14], [7.715, 2.96, 12.62], [9.025, 5.975, 11.686], [1.585, 0.187, 14.86], [2.433, 2.449, 18.195], [5.18, 2.331, 18.001], [5.835, 2.228, 15.853], [10.033, 7.093, 15.564], [7.6, 8.648, 16.979], [5.481, 9.6, 15.984], [10.276, 0.39, 20.223], [0.616, 6.446, 12.085], [0.679, 8.942, 14.896], [3.646, 0.684, 18.056], [5.322, 4.119, 15.63], [2.732, 0.403, 12.234], [2.369, 2.926, 13.607], [1.973, 8.079, 16.153], [1.298, 6.254, 16.443]]}, "structure_after_r2SCAN": {"cell_angstrom": [10.5, 10.5, 29.0], "elements": "Si O O Si O O Si O O O O O O O O O O O Si Si O Si O O O O Si Si O O Si O O Si Si O Si O Si Si O O O O Si Si O O O O O O O Si Si O O O Si Si Si O O Si O O O Si O O O Si O Hf Hf O Hf O O O Hf O O Hf O O O O O O Hf Hf Hf O O O O Hf O Hf Hf O O Hf Hf O O Hf O Hf Hf O Hf O Hf O Hf O O O O O Hf O O Hf O O O Hf O O O O O O O O O O O Hf O Hf In O In O O O O O O Sn O O In O Sn Sn In O O O O Sn", "tags": "1101100101110010011011110110010001000101000001111001001000110110100010101112221221122122211212112222111212211222211211112211221211212112212211121111111111111111111111", "positions_angstrom": [[4.937, 7.263, 10.598], [3.667, 6.625, 9.798], [6.627, 9.704, 5.356], [9.106, 0.808, 10.704], [7.617, 5.455, 18.606], [6.718, 4.893, 7.549], [4.509, 2.993, 8.263], [5.878, 2.967, 9.092], [7.6, 8.615, 7.647], [9.019, 0.044, 12.166], [6.164, 6.29, 11.118], [6.374, 9.952, 12.397], [5.556, 5.339, 5.212], [1.045, 4.351, 5.873], [3.697, 10.172, 9.927], [8.348, 3.036, 8.213], [1.243, 9.675, 5.486], [7.68, 4.436, 10.193], [1.714, 4.466, 13.639], [0.204, 8.68, 6.263], [4.534, 8.084, 11.921], [7.926, 9.332, 12.085], [4.599, 1.857, 11.118], [7.937, 8.92, 10.476], [4.457, 6.346, 7.332], [7.584, 1.143, 10.414], [5.16, 8.953, 13.132], [7.862, 9.688, 6.432], [9.864, 2.401, 6.176], [0.501, 4.398, 10.556], [4.021, 10.445, 8.372], [7.293, 3.114, 5.764], [2.915, 6.08, 5.239], [0.861, 2.993, 9.866], [3.371, 5.82, 8.394], [4.822, 3.277, 6.683], [7.117, 3.914, 8.793], [10.084, 10.305, 9.807], [1.555, 5.878, 6.129], [7.703, 5.984, 10.674], [3.652, 4.265, 8.812], [3.831, 10.454, 5.252], [1.917, 5.953, 7.71], [3.85, 1.557, 8.462], [6.113, 4.17, 6.211], [3.238, 1.036, 10.854], [5.668, 8.191, 9.458], [1.833, 4.967, 15.16], [8.164, 8.137, 13.063], [1.891, 1.73, 6.105], [5.171, 9.845, 7.39], [2.102, 2.054, 10.247], [8.015, 0.734, 6.921], [0.844, 2.901, 6.609], [6.07, 4.912, 16.382], [9.223, 9.119, 5.754], [2.683, 10.059, 7.537], [0.941, 3.118, 8.223], [0.129, 8.88, 9.44], [7.25, 8.214, 9.168], [2.395, 0.167, 6.05], [4.113, 9.794, 13.975], [5.924, 8.214, 14.358], [8.362, 2.306, 6.742], [0.495, 7.629, 10.263], [4.749, 7.971, 5.333], [0.517, 7.113, 5.871], [4.431, 6.442, 5.718], [7.965, 6.767, 9.278], [0.293, 8.938, 7.87], [10.034, 2.154, 10.599], [5.069, 9.499, 5.791], [4.8, 3.922, 19.929], [8.661, 3.79, 18.139], [0.502, 9.051, 19.543], [3.218, 9.128, 21.816], [4.336, 7.379, 22.104], [5.701, 0.376, 23.577], [2.145, 4.177, 19.944], [3.217, 5.633, 21.816], [4.333, 0.378, 22.102], [9.474, 1.822, 17.771], [3.873, 0.981, 15.881], [6.999, 9.122, 23.205], [3.218, 2.13, 21.814], [10.082, 5.654, 17.734], [8.469, 5.625, 21.816], [5.745, 2.122, 21.618], [8.143, 0.372, 23.627], [7.492, 2.998, 19.423], [0.894, 5.731, 19.515], [1.75, 9.126, 23.209], [3.297, 3.977, 18.389], [2.894, 3.88, 23.628], [4.433, 9.372, 17.744], [9.78, 7.268, 20.011], [8.143, 3.871, 23.626], [4.333, 3.881, 22.102], [8.148, 7.374, 23.633], [6.996, 2.121, 23.203], [5.894, 1.973, 19.528], [6.966, 6.092, 15.765], [5.126, 5.316, 17.694], [1.748, 2.128, 23.204], [6.288, 1.674, 12.116], [0.452, 3.879, 23.578], [8.47, 9.122, 21.816], [5.557, 9.121, 19.437], [2.244, 5.597, 12.54], [9.587, 7.374, 22.108], [9.583, 3.873, 22.103], [0.499, 9.117, 21.625], [6.998, 5.623, 23.205], [4.527, 0.405, 19.982], [7.896, 7.759, 15.09], [2.9, 7.381, 23.635], [0.476, 1.92, 19.389], [9.062, 9.661, 15.356], [7.112, 3.603, 16.644], [0.58, 8.165, 12.998], [5.746, 9.12, 21.621], [5.706, 7.374, 23.578], [2.851, 1.064, 14.007], [10.012, 3.801, 19.727], [5.702, 3.877, 23.576], [1.748, 5.629, 23.208], [4.55, 7.351, 19.964], [0.495, 2.122, 21.62], [0.072, 4.679, 13.293], [8.367, 0.038, 17.252], [5.746, 5.624, 21.62], [6.933, 7.695, 19.457], [0.496, 5.622, 21.622], [6.924, 0.207, 18.805], [1.651, 0.128, 19.054], [2.894, 0.38, 23.627], [8.468, 2.121, 21.812], [2.157, 5.486, 17.767], [0.456, 7.373, 23.583], [0.452, 0.378, 23.578], [1.719, 7.526, 19.402], [5.87, 5.864, 19.547], [6.741, 0.673, 16.046], [9.584, 0.373, 22.103], [8.564, 7.289, 18.256], [5.27, 1.783, 13.806], [9.318, 3.79, 11.938], [9.632, 9.107, 17.997], [7.633, 2.975, 12.607], [8.951, 5.986, 11.683], [1.296, 0.202, 14.718], [2.046, 2.412, 18.035], [4.802, 2.339, 17.842], [5.542, 2.255, 15.781], [9.763, 7.035, 15.353], [7.237, 8.642, 16.819], [5.272, 9.58, 15.913], [9.861, 0.383, 20.052], [0.506, 6.469, 12.06], [0.371, 8.964, 14.813], [3.257, 0.645, 17.904], [4.985, 4.133, 15.436], [2.6, 0.396, 12.149], [2.255, 2.956, 13.547], [1.628, 8.098, 16.085], [0.965, 6.261, 16.324]]}, "run_times": ["melt and quench of 2 cells with the learned potential PET-MAD, 64 runs (166 atoms): 2,500 to 6,075 s each on 4 vCPUs (AMD EPYC, Intel Xeon).", "r²SCAN relaxation, 127 runs (166 atoms): 131 to 1,155 s each on 16 vCPUs (AMD EPYC, Intel Xeon).", "HSE06 single point, 4 runs (166 atoms): 437 to 1,219 s each on 16 vCPUs (AMD EPYC, Intel Xeon)."]}